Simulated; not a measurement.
{"formula": "Ba5Ta2O9Cl2", "space_group": "P6_3/mmc", "property": "band gap", "method": {"name": "HSE06, without phonons or spin–orbit coupling, but for the values that name the coupling", "program": "dft"}, "notes": ["The change that spin–orbit coupling makes to the gap is from HSE06 made self-consistent with it."], "values": {"band_gap_eV": 4.99, "gap_type": "direct", "valence_top_at": "Γ", "conduction_bottom_at": "Γ", "least_direct_gap_eV": 4.99, "band_gap_with_spin_orbit_eV": 4.99, "least_direct_gap_with_spin_orbit_eV": 4.99}, "structure": {"cell": {"a": 5.966, "c": 24.959}, "sites": [["Ba", "2c", "1/3", "2/3", 0.25], ["Ba", "4f", "1/3", "2/3", 0.0822], ["Ba", "4f", "1/3", "2/3", 0.6725], ["Ta", "4e", 0, 0, 0.1898], ["O", "6h", 0.852, 0.704, 0.25], ["O", "12k", 0.1628, 0.3256, 0.1557], ["Cl", "4f", "1/3", "2/3", 0.5473]], "relaxed_in": "r²SCAN", "starting_structure": "a measured one from the Crystallography Open Database"}, "ground_state": {"method": "r²SCAN", "program": "dft", "energy_above_hull_meV_per_atom": 0, "band_gap_eV": 4.15, "band_gap_with_spin_orbit_eV": 4.15, "magnetic_order": "none"}, "notes_on_the_results": {"on_the_method": {"known_error": "In our tests on 35 oxides of early transition metals to which it gave over 4 eV, HSE06's gap was always wider than the measured one, mostly an edge of absorption, by 1.0 eV on average."}}, "run_times": {"this_property": ["HSE06 single point with band energies (36 atoms, 16 k-points, bands at 4 k-points): 64 s on 16 vCPUs (AMD EPYC).", "HSE06 single point (36 atoms, 9 k-points): 19 s on 16 vCPUs (AMD EPYC).", "HSE06+SOC single point (36 atoms, 9 k-points): 1.9 min on 32 vCPUs (AMD EPYC).", "Together these used 83 vCPU-minutes."]}}